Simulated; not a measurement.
{"formula": "La3GaC", "space_group": "C2/m", "property": "magnetic ground state among collinear orders", "method": {"name": "r²SCAN", "program": "dft", "known_error": "On metals with no moment on V to Ni or in an f shell in our tests, it told rightly whether a magnet has a net moment or is an antiferromagnet in 4 of 7, gave moments to 7 of 18 that have no magnetic order, and made weak magnets' moments several times too large. Its competing phases and elements may have used any of our builds. Put on one zero, their energies agreed within 0.13 meV per atom in nine of ten, but about one magnetic run in fifty ended in another state."}, "notes": ["The moments are spins alone, and a site's is that within a sphere whose radius is about 0.4 of its atom's shortest bond.", "A label such as La1 counts that element's sites, in the structure's order.", "The polarisation is averaged over about 0.1 eV."], "caution": "Some of these results are doubtful; see the notes after them.", "values": {"magnetic_order": "ferromagnetic", "kind_of_order_is_decided_in_this_method": false, "net_moment_μB_per_formula_unit": 0.51, "magnetisation_T": 0.044, "site_moments_μB": {"La1": 0.07, "La2": 0.05, "La3": 0.04, "C": -0.04}, "spin_polarisation_at_fermi_level_percent": 6, "list_of_orders": [{"order": "parallel spins", "energy_meV_per_magnetic_atom": 0}, {"order": "no moments", "energy_meV_per_magnetic_atom": 8.5}]}, "structure": {"cell": {"a": 15.379, "b": 3.882, "c": 9.132, "beta": 92.15}, "sites": [["La", "4i", 0.0507, 0, 0.2758], ["La", "4i", 0.2444, 0, 0.6757], ["La", "4i", 0.3502, 0, 0.0301], ["Ga", "4i", 0.4143, 0, 0.4436], ["C", "4i", 0.2002, 0, 0.153]], "relaxed_in": "r²SCAN", "starting_structure": "a calculated one from the Alexandria database"}, "ground_state": {"method": "r²SCAN", "program": "dft", "energy_above_hull_meV_per_atom": 57}, "notes_on_the_results": {"notes": ["By their coarse meshes of k-points, the list's energies can be several meV off.", "The magnetic order is undecided, since the lowest states are too close to rank with confidence. One of them has no moments, and the values are for another. DFT often gives a metal weak moments that the real one lacks, so this one's may not be real.", "No state is clearly lower than this one, of those found from seven collinear starts. The list's distances and energies, per La, are from rougher runs with fewer k-points, on the structure relaxed from parallel spins. With the two compared states relaxed and with the full k-points, the best other state lies 2.5 meV per La higher. One rougher run, whose opposed spins are slight within the atomic spheres, ended 0.7 meV per La above parallel spins, and isn't counted among the other states."]}}